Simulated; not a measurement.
{"formula": "ZnCoGe2O6", "space_group": "P2_1/c", "property": "band gap", "method": {"name": "HSE06, without phonons or spin–orbit coupling", "program": "dft", "known_error": "In our tests on 44 magnetic insulators of 3d metals, HSE06 missed the measured gap, mostly an edge of absorption, by 0.7 eV on average, and was usually too wide."}, "notes": ["Excitations within a partly filled d shell can absorb light far below this gap.", "Coordinates of k are in the reciprocal axes of the conventional cell.", "The remaining notes are on the crystal's structure and ground state.", "r²SCAN+U can choose the wrong magnetic order, or give one to a crystal that really has none."], "structure": {"cell": {"a": 9.644, "b": 9.111, "c": 5.408, "beta": 102.67}, "sites": [["Zn", "4e", 0.2441, 0.0005, 0.4567], ["Co", "4e", 0.2468, 0.1549, 0.9632], ["Ge", "4e", 0.059, 0.6634, 0.3231], ["Ge", "4e", 0.4535, 0.6584, 0.7525], ["O", "4e", 0.1123, 0.6826, 0.6599], ["O", "4e", 0.1274, 0.1643, 0.246], ["O", "4e", 0.141, 0.5108, 0.2314], ["O", "4e", 0.3618, 0.1656, 0.6828], ["O", "4e", 0.3745, 0.0126, 0.2136], ["O", "4e", 0.3802, 0.7169, 0.0101]], "relaxed_in": "r²SCAN+U (U = 2.3 eV on Co)", "starting_structure": "a calculated one from the Materials Project"}, "values": {"band_gap_eV": 3.07, "gap_type": "indirect", "valence_top_at": "zone-boundary point k = (0.5, 0.5, 0)", "conduction_bottom_at": "Γ", "least_direct_gap_eV": 3.11, "least_direct_gap_at": "Γ", "sizes_of_the_largest_moments_within_atomic_spheres_μB": {"Co": 2.64}}, "ground_state": {"method": "r²SCAN+U", "program": "dft", "energy_above_hull_meV_per_atom": 42, "band_gap_eV": 2.26, "magnetic_order": "antiferromagnetic"}, "run_times": {"this_property": ["HSE06 single point with band energies (40 atoms, 20 k-points, bands at 6 k-points, spin-polarised): 3.5 min on 32 vCPUs (Intel Xeon)."]}}